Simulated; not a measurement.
{"subject": "A step of wet etching: the Si–O bond of Si(OSi(OH)₃)(OH)₂–OSi(OH)₃, attacked in water by H₃PO₄, with 3 further water molecules", "context": "The cluster is a free molecule that stands for one site of SiO₂, with no lattice to hold it. The etchant is met in hot phosphoric acid. Clusters and etchants are crossed systematically, so this needn't be a workable etch, and one step's rate isn't a film's etch rate.", "cluster_smiles": "O[Si](O)(O)O[Si:1](O)(O)[O:2][Si](O)(O)O", "etchant_smiles": "[OH:3]P(O)(O)=O", "numbered_atoms": "1 is the centre, 2 leaves it, and 3 or an atom like it attacks. Protons on N, O, S and halogens are free to move, so the names are of the starting forms.", "total_charge": 0, "method": {"search": "A learned potential (OrbMol-v2), with a correction for the solvent that we fitted to DFT, searched at random for the complexes, intermediates and saddles, with protons passing directly or by way of the other molecules. It kept only paths on which the named etchant breaks the named bond, though a water may bind the centre too, and which leave the cluster's other bonds whole. So an attack by another of the molecules, on another bond or on a capping group may be faster. Most of that search ran on a quicker network that we taught to copy the potential, which then refined the lowest. All structures are closed shells, so no path by way of radicals, or of the solid's own electrons and holes, was searched.", "structures_and_vibrations": "B3LYP-D4 in PySCF, in a C-PCM continuum of water with SMD's radii (but at least 2 Å for metals), then converged the lowest candidates, followed each saddle downhill to both its ends by relaxations in short steps, and gave the vibrations, by differences of its forces. Its basis is def2-SVP on H to F, and def2-TZVP on heavier atoms without the main groups' f functions, with diffuse functions on N, chalcogens and halogens. Every structure, vibration and energy here is from DFT or beyond. ", "energies": "Final energies are single points by PySCF, in the def2-TZVPD basis with density fitting, in SMD's continuum of water at 25 °C, with SMD18's radii for Br and I and at least 2 Å for each metal. Elements past Kr have def2's scalar-relativistic core potentials, and there is no other relativity, no spin–orbit coupling and no counterpoise correction. The second continuum is C-PCM, with 1.2 times the van der Waals radii (1.32 Å for H, and at least 2.4 Å for metals) and no surface tensions. The values in a vacuum are on the same structures. There most ions with two or more negative charges don't bind their last electrons, which only the basis holds in. CCSD(T) is a composite estimate of its basis limit in a vacuum, with ωB97M-V's solvation energy added: Hartree–Fock in quadruple zeta, MP2's correlation extrapolated from triple and quadruple zeta (both by PySCF), and Psi4's DLPNO-CCSD(T) less its local MP2 in triple zeta, with its normal cut-offs, but for a tight one on pairs and looser ones on triples. The bases are jun-cc-pV(n+d)Z for H, B to F and Al to Cl, cc-pwCVnZ for the d block, and aug-cc-pwCVnZ less its highest diffuse shell for the heavier p block, with core potentials from Cu on. The d block's outer cores and the heavier p block's d shells are correlated, and other cores are frozen. On 14 small reactions of ours, the local approximation was 0.014 eV (0.6% of their mean size) from canonical CCSD(T) on average, and at most 0.04 eV (3%), and bound every complex a little too weakly.", "charges_and_bond_orders": "Charges, Wiberg's bond orders (both in intrinsic atomic orbitals) and frontier levels are ωB97M-V's in SMD. Atoms are numbered by their lines in that point's own structure, and angles are in degrees.", "free_energies": "A free energy adds to each method's energy the zero-point and thermal terms of a rigid rotor and harmonic oscillator, with Grimme's free-rotor entropy for soft modes, at 1 mol/L. Each state is the lowest arrangement that was found for it, with no symmetry number or entropy of conformers, so values are for one bond. Changes of conformer and of hydrogen bonds, the moves of protons away from an intermediate's centre or within the reactants' and products' complexes, and a metal's uptake of water are all taken to be fast.", "barriers_and_rates": "The barrier is the largest rise in free energy along the path, from the separate reactants, their complex, or any intermediate that is reached before that rise's top. B3LYP-D4, with estimated thermal terms, judges which minima off the path are so reached. But where such a minimum seemed deep enough to raise the barrier, and its way in lay within about 30 kJ/mol of that top, ωB97M-V at 25 °C settles it for all methods. Every method's barrier is along the path that is lowest by ωB97M-V, which needn't be its own lowest. Rates are Eyring's, with no tunnelling or recrossing. The continuum is that of pure water at 25 °C at every temperature, which is a rough stand-in for a hot or concentrated bath, and its own entropy is counted in the energy. Bringing molecules together costs a gas's entropy here, so a barrier from the separate reactants probably grows too fast with temperature, by roughly 15 kJ/mol in 100 K, and these rates give no reliable activation energy."}, "known_errors": "These calculations missed their check against measurements, in every method. On 31 measured rates of molecules in water, ωB97M-V's barriers are 13 kJ/mol (17%) off on average, which is over a hundredfold in rate. It orders 49 of 53 clearly different pairs of molecules' rates rightly, but its differences are about as far off as the measured ones are large. Against 19 etch rates of Si, Ge and their compounds, each taken as one site's barrier, it's 27 kJ/mol (30%) off, and orders only 16 of 21 clear pairs rightly, so it doesn't predict selectivities. Its 22 activation energies are 30 kJ/mol (51%) too low on average. No molecule tested an oxidation, fluoride's attack on Si, or any bond of Si or Ge but Si–O, and nothing tested HfO₂, ZrO₂, a low-k film or any III–V compound but AlN. For Si–O bonds, ωB97M-V's barriers are 13 kJ/mol (19%) too high on average for four methylsiloxanes with H₃O⁺ and OH⁻, but 30 (30%) too low against six etch rates of silica. In our own tests, three new searches in place of the one, with an earlier and less thorough way of following them up, moved 102 barriers by 4 kJ/mol (6%) on average, 13 of them by over 10, and by at most 26. Converging and vibrating the structures again in a triple-zeta basis on every atom moved 21 smaller cases' barriers by 1.2 kJ/mol (1.4%) on average, and by at most 4. The forces leave out the grid's response. Adding it, on a finer grid, moved 34 structures' free energies by 0.3 kJ/mol on average (0.4% of a typical barrier), and by at most 3.", "separate_reactants": {"about": "The zero of every level is the cluster alone at 1 mol/L, and the etchant together with its waters at 1 mol/L, each in the continuum.", "cluster": {"centre": "Si6", "centre's_charge": 1.98, "centre's_neighbours": [{"atoms": "Si6–O9", "group": "O(Si), which leaves", "length_ang": 1.627, "bond_order": 0.71, "charge": -1.02, "hydrogen_bonds_accepted": 0}, {"atoms": "Si6–O5", "group": "O(Si)", "length_ang": 1.629, "bond_order": 0.7, "charge": -1.02, "hydrogen_bonds_accepted": 0, "angle_from_the_leaving_atom": 108}, {"atoms": "Si6–O7", "group": "OH", "length_ang": 1.628, "bond_order": 0.77, "charge": -0.91, "hydrogen_bonds_accepted": 0, "angle_from_the_leaving_atom": 112}, {"atoms": "Si6–O8", "group": "OH", "length_ang": 1.626, "bond_order": 0.77, "charge": -0.91, "hydrogen_bonds_accepted": 0, "angle_from_the_leaving_atom": 106}], "highest_filled_eV": -11.515, "lowest_empty_eV": 0.442}, "etchant_with_its_waters": {"molecules": "H₃PO₄ + 3 H₂O", "highest_filled_eV": -11.023, "imaginary_modes_counted_as_real_per_cm": ["14i"]}}, "mechanism": "associative: the centre takes a new group, and the bond breaks afterwards", "lowest_path_found": [{"point": "the reactants' complex", "molecules": "Si₃H₈O₁₀ + H₂PO₄⁻ + H₃O⁺ + 2 H₂O", "free_energy_at_25_C_kJ_per_mol": {"PBE0-D3(BJ)": -1.4, "r²SCAN-D4": -3.3, "LC-ωPBE-D3(BJ)": 10.7, "ωB97M-V in C-PCM": 15.9}, "energy_without_thermal_terms_by_ωB97M-V_kJ_per_mol": -68.5, "centre": "Si6", "centre's_charge": 1.96, "centre's_neighbours": [{"atoms": "Si6–O9", "group": "O(Si), which leaves", "length_ang": 1.628, "bond_order": 0.71, "charge": -1.01, "hydrogen_bonds_accepted": 0}, {"atoms": "Si6–O5", "group": "O(Si)", "length_ang": 1.623, "bond_order": 0.71, "charge": -1.02, "hydrogen_bonds_accepted": 0, "angle_from_the_leaving_atom": 107}, {"atoms": "Si6–O7", "group": "OH", "length_ang": 1.628, "bond_order": 0.77, "charge": -0.91, "hydrogen_bonds_accepted": 0, "angle_from_the_leaving_atom": 111}, {"atoms": "Si6–O8", "group": "OH", "length_ang": 1.629, "bond_order": 0.76, "charge": -0.9, "hydrogen_bonds_accepted": 1, "angle_from_the_leaving_atom": 112}]}, {"point": "saddle 1", "what": "Between the two ends of its descents, Si6–O18 forms.", "unstable_mode_per_cm": "115i", "that_mode_mostly_changes": ["Si6–O18"], "free_energy_at_25_C_kJ_per_mol": {"ωB97M-V": 62.0, "PBE0-D3(BJ)": 58.8, "r²SCAN-D4": 54.4, "LC-ωPBE-D3(BJ)": 60.5, "ωB97M-V in C-PCM": 69.2}, "energy_without_thermal_terms_by_ωB97M-V_kJ_per_mol": -20.0, "centre": "Si6", "centre's_charge": 1.9, "centre's_neighbours": [{"atoms": "Si6–O9", "group": "O(Si), which leaves", "length_ang": 1.63, "bond_order": 0.68, "charge": -1.02, "hydrogen_bonds_accepted": 0}, {"atoms": "Si6–O5", "group": "O(Si)", "length_ang": 1.649, "bond_order": 0.68, "charge": -1.02, "hydrogen_bonds_accepted": 0, "angle_from_the_leaving_atom": 115}, {"atoms": "Si6–O7", "group": "OH", "length_ang": 1.644, "bond_order": 0.77, "charge": -0.9, "hydrogen_bonds_accepted": 0, "angle_from_the_leaving_atom": 122}, {"atoms": "Si6–O8", "group": "OH", "length_ang": 1.72, "bond_order": 0.59, "charge": -0.86, "hydrogen_bonds_accepted": 1, "angle_from_the_leaving_atom": 95}, {"atoms": "Si6–O18", "group": "O(P)", "length_ang": 2.131, "bond_order": 0.28, "charge": -1.0, "hydrogen_bonds_accepted": 0, "angle_from_the_leaving_atom": 85}]}, {"point": "intermediate 1", "what": "an adduct", "molecules": "Si₃H₁₀PO₁₄⁻ + H₃O⁺ + 2 H₂O", "free_energy_at_25_C_kJ_per_mol": {"ωB97M-V": 55.1, "PBE0-D3(BJ)": 50.3, "r²SCAN-D4": 46.4, "LC-ωPBE-D3(BJ)": 51.1, "ωB97M-V in C-PCM": 60.3}, "energy_without_thermal_terms_by_ωB97M-V_kJ_per_mol": -24.1, "centre": "Si6", "centre's_charge": 1.89, "centre's_neighbours": [{"atoms": "Si6–O9", "group": "O(Si), which leaves", "length_ang": 1.649, "bond_order": 0.66, "charge": -1.02, "hydrogen_bonds_accepted": 0}, {"atoms": "Si6–O5", "group": "O(Si)", "length_ang": 1.661, "bond_order": 0.66, "charge": -1.02, "hydrogen_bonds_accepted": 0, "angle_from_the_leaving_atom": 117}, {"atoms": "Si6–O7", "group": "OH", "length_ang": 1.657, "bond_order": 0.74, "charge": -0.91, "hydrogen_bonds_accepted": 0, "angle_from_the_leaving_atom": 120}, {"atoms": "Si6–O8", "group": "OH", "length_ang": 1.758, "bond_order": 0.55, "charge": -0.85, "hydrogen_bonds_accepted": 1, "angle_from_the_leaving_atom": 95}, {"atoms": "Si6–O18", "group": "O(P)", "length_ang": 1.915, "bond_order": 0.41, "charge": -0.98, "hydrogen_bonds_accepted": 0, "angle_from_the_leaving_atom": 88}]}, {"point": "saddle 2", "what": "Between the two ends of its descents, Si6–O9 breaks and H30 moves from O19 to O9.", "unstable_mode_per_cm": "415i", "that_mode_mostly_changes": ["O9–H30", "O19–H30"], "free_energy_at_25_C_kJ_per_mol": {"ωB97M-V": 63.3, "PBE0-D3(BJ)": 59.3, "r²SCAN-D4": 52.6, "LC-ωPBE-D3(BJ)": 60.4, "ωB97M-V in C-PCM": 63.7}, "energy_without_thermal_terms_by_ωB97M-V_kJ_per_mol": -11.1, "centre": "Si6", "centre's_charge": 1.88, "centre's_neighbours": [{"atoms": "Si6–O9", "group": "O(Si), which leaves", "length_ang": 1.875, "bond_order": 0.43, "charge": -0.94, "hydrogen_bonds_accepted": 1}, {"atoms": "Si6–O5", "group": "O(Si)", "length_ang": 1.646, "bond_order": 0.66, "charge": -1.02, "hydrogen_bonds_accepted": 0, "angle_from_the_leaving_atom": 89}, {"atoms": "Si6–O7", "group": "OH", "length_ang": 1.656, "bond_order": 0.74, "charge": -0.9, "hydrogen_bonds_accepted": 0, "angle_from_the_leaving_atom": 90}, {"atoms": "Si6–O8", "group": "OH", "length_ang": 1.667, "bond_order": 0.7, "charge": -0.88, "hydrogen_bonds_accepted": 1, "angle_from_the_leaving_atom": 90}, {"atoms": "Si6–O14", "group": "O(P)", "length_ang": 1.802, "bond_order": 0.49, "charge": -0.98, "hydrogen_bonds_accepted": 0, "angle_from_the_leaving_atom": 177}], "other_changing_bonds": [{"atoms": "O9–H30", "length_ang": 1.256, "bond_order": 0.36}, {"atoms": "O19–H30", "length_ang": 1.164, "bond_order": 0.46}]}, {"point": "the products' complex", "molecules": "Si₂H₇PO₁₀ + SiH₄O₄ + 3 H₂O", "free_energy_at_25_C_kJ_per_mol": {"ωB97M-V": 20.4, "PBE0-D3(BJ)": 10.0, "r²SCAN-D4": 7.9, "LC-ωPBE-D3(BJ)": 20.9, "ωB97M-V in C-PCM": 16.3}, "energy_without_thermal_terms_by_ωB97M-V_kJ_per_mol": -61.6, "centre": "Si6", "centre's_charge": 1.97, "centre's_neighbours": [{"atoms": "Si6–O9", "group": "OH(Si), which leaves", "length_ang": 6.249, "bond_order": 0, "charge": -0.91, "hydrogen_bonds_accepted": 0}, {"atoms": "Si6–O5", "group": "O(Si)", "length_ang": 1.614, "bond_order": 0.74, "charge": -1.02, "hydrogen_bonds_accepted": 0}, {"atoms": "Si6–O7", "group": "OH", "length_ang": 1.631, "bond_order": 0.75, "charge": -0.88, "hydrogen_bonds_accepted": 1}, {"atoms": "Si6–O8", "group": "OH", "length_ang": 1.623, "bond_order": 0.78, "charge": -0.91, "hydrogen_bonds_accepted": 1}, {"atoms": "Si6–O16", "group": "O(P)", "length_ang": 1.64, "bond_order": 0.66, "charge": -0.98, "hydrogen_bonds_accepted": 0}]}], "barrier": {"at_25_C_kJ_per_mol": {"ωB97M-V": 63.3, "LC-ωPBE-D3(BJ)": 60.5, "ωB97M-V in C-PCM": 69.2}, "range_over_the_methods_kJ_per_mol": 11.5, "that_range_as_percent_of_ωB97M-V's_barrier": 18, "by_ωB97M-V_it_runs": "from the separate reactants to saddle 2", "its_parts_by_ωB97M-V_kJ_per_mol": {"energy_in_a_vacuum": 10.6, "the_continuum": -21.7, "zero_point_energy": 9.5, "thermal_enthalpy": -6.7, "minus_T_times_entropy": 71.6}, "the_same_rise_by_the_structures'_B3LYP-D4_kJ_per_mol": 52.8}, "rates": [{"celsius": 25, "barrier_by_ωB97M-V_kJ_per_mol": 63.3, "log10_of_the_rate_per_second_with_1_mol_per_L_of_etchant": {"ωB97M-V": 1.7, "PBE0-D3(BJ)": 2.2, "r²SCAN-D4": 2.7, "LC-ωPBE-D3(BJ)": 2.2, "ωB97M-V in C-PCM": 0.7}, "log10_of_the_dilute_rate_constant_from_the_separate_reactants_by_ωB97M-V_L_per_mol_s": 1.7}, {"celsius": 80, "barrier_by_ωB97M-V_kJ_per_mol": 76.4, "log10_of_the_rate_per_second_with_1_mol_per_L_of_etchant": {"ωB97M-V": 1.6, "PBE0-D3(BJ)": 2.2, "r²SCAN-D4": 2.8, "LC-ωPBE-D3(BJ)": 1.9, "ωB97M-V in C-PCM": 0.7}}, {"celsius": 160, "barrier_by_ωB97M-V_kJ_per_mol": 95.5, "log10_of_the_rate_per_second_with_1_mol_per_L_of_etchant": {"ωB97M-V": 1.4, "PBE0-D3(BJ)": 1.9, "r²SCAN-D4": 2.4, "LC-ωPBE-D3(BJ)": 1.7, "ωB97M-V in C-PCM": 0.6}}], "another_path": {"mechanism": "associative: the centre takes a new group, and the bond breaks afterwards", "points": ["the reactants' complex", "saddle 1", "intermediate 1", {"point": "saddle 3", "what": "Between the two ends of its descents, H30 moves from O19 to O9.", "unstable_mode_per_cm": "435i", "that_mode_mostly_changes": ["O9–H30", "O19–H30"], "free_energy_at_25_C_kJ_per_mol": {"ωB97M-V": 63.4, "PBE0-D3(BJ)": 59.7, "r²SCAN-D4": 52.8, "LC-ωPBE-D3(BJ)": 60.7, "ωB97M-V in C-PCM": 61.8}, "energy_without_thermal_terms_by_ωB97M-V_kJ_per_mol": -13.4, "centre": "Si6", "centre's_charge": 1.88, "centre's_neighbours": [{"atoms": "Si6–O9", "group": "O(Si), which leaves", "length_ang": 1.842, "bond_order": 0.44, "charge": -0.93, "hydrogen_bonds_accepted": 1}, {"atoms": "Si6–O5", "group": "O(Si)", "length_ang": 1.647, "bond_order": 0.66, "charge": -1.02, "hydrogen_bonds_accepted": 0, "angle_from_the_leaving_atom": 90}, {"atoms": "Si6–O7", "group": "OH", "length_ang": 1.656, "bond_order": 0.74, "charge": -0.91, "hydrogen_bonds_accepted": 0, "angle_from_the_leaving_atom": 87}, {"atoms": "Si6–O8", "group": "OH", "length_ang": 1.666, "bond_order": 0.7, "charge": -0.88, "hydrogen_bonds_accepted": 1, "angle_from_the_leaving_atom": 92}, {"atoms": "Si6–O14", "group": "O(P)", "length_ang": 1.828, "bond_order": 0.48, "charge": -0.98, "hydrogen_bonds_accepted": 0, "angle_from_the_leaving_atom": 177}], "other_changing_bonds": [{"atoms": "O9–H30", "length_ang": 1.246, "bond_order": 0.37}, {"atoms": "O19–H30", "length_ang": 1.171, "bond_order": 0.45}]}, {"point": "intermediate 2", "what": "an adduct", "molecules": "Si₃H₁₁PO₁₄ + 3 H₂O", "free_energy_at_25_C_kJ_per_mol": {"ωB97M-V": 59.7, "PBE0-D3(BJ)": 59.0, "r²SCAN-D4": 54.0, "LC-ωPBE-D3(BJ)": 59.5, "ωB97M-V in C-PCM": 51.8}, "energy_without_thermal_terms_by_ωB97M-V_kJ_per_mol": -19.7, "centre": "Si6", "centre's_charge": 1.89, "centre's_neighbours": [{"atoms": "Si6–O9", "group": "OH(Si), which leaves", "length_ang": 1.94, "bond_order": 0.36, "charge": -0.86, "hydrogen_bonds_accepted": 0}, {"atoms": "Si6–O5", "group": "O(Si)", "length_ang": 1.639, "bond_order": 0.67, "charge": -1.02, "hydrogen_bonds_accepted": 0, "angle_from_the_leaving_atom": 87}, {"atoms": "Si6–O7", "group": "OH", "length_ang": 1.648, "bond_order": 0.75, "charge": -0.91, "hydrogen_bonds_accepted": 0, "angle_from_the_leaving_atom": 85}, {"atoms": "Si6–O8", "group": "OH", "length_ang": 1.656, "bond_order": 0.72, "charge": -0.88, "hydrogen_bonds_accepted": 1, "angle_from_the_leaving_atom": 90}, {"atoms": "Si6–O14", "group": "O(P)", "length_ang": 1.784, "bond_order": 0.51, "charge": -0.98, "hydrogen_bonds_accepted": 0, "angle_from_the_leaving_atom": 177}]}, {"point": "saddle 4", "what": "Between the two ends of its descents, Si6–O9 breaks.", "unstable_mode_per_cm": "75i", "that_mode_mostly_changes": ["Si6–O9"], "free_energy_at_25_C_kJ_per_mol": {"ωB97M-V": 49.6, "PBE0-D3(BJ)": 50.7, "r²SCAN-D4": 46.8, "LC-ωPBE-D3(BJ)": 50.5, "ωB97M-V in C-PCM": 45.4}, "energy_without_thermal_terms_by_ωB97M-V_kJ_per_mol": -16.5, "note": "By ωB97M-V, with the thermal terms, it lies under a neighbouring minimum, and so is no barrier from that side.", "centre": "Si6", "centre's_charge": 1.91, "centre's_neighbours": [{"atoms": "Si6–O9", "group": "OH(Si), which leaves", "length_ang": 2.201, "bond_order": 0.23, "charge": -0.87, "hydrogen_bonds_accepted": 0}, {"atoms": "Si6–O5", "group": "O(Si)", "length_ang": 1.635, "bond_order": 0.68, "charge": -1.01, "hydrogen_bonds_accepted": 0, "angle_from_the_leaving_atom": 82}, {"atoms": "Si6–O7", "group": "OH", "length_ang": 1.655, "bond_order": 0.72, "charge": -0.89, "hydrogen_bonds_accepted": 1, "angle_from_the_leaving_atom": 81}, {"atoms": "Si6–O8", "group": "OH", "length_ang": 1.627, "bond_order": 0.79, "charge": -0.91, "hydrogen_bonds_accepted": 0, "angle_from_the_leaving_atom": 81}, {"atoms": "Si6–O18", "group": "O(P)", "length_ang": 1.718, "bond_order": 0.58, "charge": -0.98, "hydrogen_bonds_accepted": 0, "angle_from_the_leaving_atom": 176}], "other_imaginary_modes_counted_as_real_per_cm": ["14i"]}, "the products' complex"], "barrier_at_25_C_kJ_per_mol": {"ωB97M-V": 63.4, "PBE0-D3(BJ)": 61.1, "r²SCAN-D4": 57.7, "LC-ωPBE-D3(BJ)": 60.7, "ωB97M-V in C-PCM": 69.2}}, "net_reaction": {"about": "That bond's reaction with the neutral reagent, between separate molecules in the continuum with no explicit water, each at 1 mol/L but for water, which is pure. Against eight measured equilibria, ωB97M-V's net reactions are 28 kJ/mol (109%) too favourable for the four in which HF replaces a borate's OH, and 6 (47%) off on average for the rest.", "smiles": "O=P(O)(O)O + O[Si](O)(O)O[Si](O)(O)O[Si](O)(O)O >> O=P(O)(O)O[Si](O)(O)O[Si](O)(O)O + O[Si](O)(O)O", "free_energy_at_25_C_kJ_per_mol": {"ωB97M-V": 0.5, "PBE0-D3(BJ)": -0.4, "r²SCAN-D4": 0.4, "LC-ωPBE-D3(BJ)": -1.1, "CCSD(T)": 0.6, "ωB97M-V in C-PCM": -0.2}, "energy_without_thermal_terms_by_ωB97M-V_kJ_per_mol": 4.5}, "other_saddles_or_held_points": {"about": "These are the structures' own B3LYP-D4 energies, with no thermal terms, above the reactants' complex. None is on the paths above.", "list": [{"between": ["the reactants' complex", "an adduct"], "is_a_saddle": true, "energy_kJ_per_mol": 56.4, "changing_bonds_ang": ["Si–O 2.22", "O–H 1.47", "O–H 1.05"]}, {"between": ["the products' complex", "an adduct"], "is_a_saddle": true, "energy_kJ_per_mol": 90.2, "changing_bonds_ang": ["Si–O 1.85", "O–H 1.67", "O–H 1.37", "O–H 1.10"]}]}, "starts_in_the_search": 9809, "series": ["Si(OH)–OSi(OH)₃, with OH or OSi(OH)₃ on the centre, in which what changes is the number of OSi(OH)₃ groups on the centre", "Si(OSi(OH)₃)(OH)₂–OSi(OH)₃ with each etchant"], "structures_ang": {"the separate cluster": ["O 1.073 -2.016 0.467", "Si 1.214 -0.681 1.416", "O -0.103 -0.438 2.345", "O 2.513 -0.868 2.373", "O 1.410 0.538 0.356", "Si 0.749 1.548 -0.737", "O 1.774 1.749 -1.986", "O 0.421 3.015 -0.118", "O -0.682 0.932 -1.205", "Si -1.710 -0.326 -1.095", "O -0.982 -1.737 -1.448", "O -2.918 -0.219 -2.176", "O -2.220 -0.269 0.472", "H 0.995 -2.886 0.890", "H -0.952 -0.325 1.865", "H 2.686 -0.236 3.087", "H 2.214 0.976 -2.373", "H 1.152 3.593 0.148", "H -0.233 -1.998 -0.869", "H -3.505 0.552 -2.172", "H -2.897 -0.902 0.760"], "the reactants' complex": ["O 0.381 1.894 -1.125", "Si 1.820 1.092 -1.189", "O 3.025 1.881 -0.450", "O 2.230 0.960 -2.762", "O 1.619 -0.372 -0.497", "Si 0.811 -1.771 -0.343", "O 1.699 -3.035 -0.856", "O -0.506 -1.814 -1.301", "O 0.429 -1.930 1.231", "Si 0.165 -1.207 2.661", "O -1.421 -1.414 3.070", "O 0.394 0.401 2.594", "O 1.188 -1.903 3.714", "O -2.528 -0.046 -0.881", "P -2.607 0.760 0.399", "O -3.723 1.863 0.122", "O -3.238 -0.098 1.571", "O -1.309 1.388 0.847", "O -1.470 1.190 -2.840", "O 2.846 1.683 2.218", "O 0.069 -0.646 -3.798", "H -0.212 1.750 -0.331", "H 3.023 1.843 0.547", "H 1.613 0.435 -3.314", "H 2.574 -3.192 -0.470", "H -1.266 -1.205 -1.107", "H -1.761 -2.314 3.203", "H -0.233 0.883 1.981", "H 1.146 -1.670 4.654", "H -0.735 1.620 -2.290", "H -3.851 2.504 0.843", "H -2.590 -0.596 2.141", "H -1.997 0.675 -2.112", "H -0.978 0.481 -3.380", "H 3.538 1.114 2.589", "H 2.003 1.207 2.396", "H -0.118 -1.303 -3.090", "H -0.030 -1.111 -4.644"], "saddle 1": ["O -0.767 -3.516 -0.305", "Si -0.031 -2.191 -0.916", "O 0.992 -2.683 -2.098", "O -1.089 -1.139 -1.605", "O 0.916 -1.434 0.158", "Si 0.731 -0.309 1.350", "O 0.989 -0.748 2.913", "O 2.246 0.474 1.123", "O -0.160 0.993 0.943", "Si -0.555 2.548 0.850", "O -0.979 2.959 -0.660", "O -1.840 2.671 1.874", "O 0.646 3.565 1.301", "O -3.550 -1.979 2.115", "P -2.606 -0.899 1.727", "O -2.825 0.331 2.708", "O -2.937 -0.315 0.250", "O -1.144 -1.283 1.629", "O 2.555 0.966 -1.384", "O 3.312 -1.225 -2.456", "O 0.144 1.200 -2.377", "H -1.223 -3.384 0.542", "H 0.651 -3.158 -2.871", "H -1.835 -0.822 -1.045", "H 0.260 -1.255 3.300", "H 3.022 -0.016 1.432", "H -0.617 2.391 -1.387", "H -2.305 3.508 2.018", "H 0.994 3.508 2.203", "H 1.628 1.099 -1.776", "H -2.458 1.210 2.418", "H -3.881 -0.167 0.071", "H 2.908 0.087 -1.798", "H 2.458 0.805 -0.370", "H 4.040 -1.657 -1.983", "H 2.536 -1.826 -2.355", "H 0.115 1.339 -3.336", "H -0.339 0.353 -2.202"], "intermediate 1": ["O -0.796 -3.568 -0.335", "Si -0.046 -2.244 -0.932", "O 1.004 -2.750 -2.082", "O -1.098 -1.207 -1.657", "O 0.854 -1.463 0.160", "Si 0.590 -0.345 1.359", "O 0.930 -0.642 2.954", "O 2.195 0.312 1.070", "O -0.216 1.027 0.929", "Si -0.464 2.606 0.810", "O -0.428 3.106 -0.731", "O -1.960 2.774 1.493", "O 0.626 3.532 1.607", "O -3.470 -1.887 2.241", "P -2.587 -0.813 1.727", "O -2.800 0.493 2.593", "O -2.951 -0.386 0.212", "O -1.110 -1.186 1.629", "O 2.607 0.792 -1.348", "O 3.404 -1.427 -2.381", "O 0.216 1.100 -2.417", "H -1.307 -3.464 0.482", "H 0.691 -3.277 -2.832", "H -1.856 -0.894 -1.113", "H 0.197 -1.031 3.450", "H 2.453 1.045 1.648", "H -0.253 2.417 -1.423", "H -2.347 3.644 1.674", "H 0.639 3.502 2.576", "H 1.706 0.936 -1.779", "H -2.501 1.359 2.198", "H -3.900 -0.263 0.037", "H 2.974 -0.078 -1.747", "H 2.449 0.618 -0.313", "H 2.600 -1.991 -2.298", "H 4.086 -1.869 -1.851", "H -0.318 0.287 -2.235", "H 0.189 1.235 -3.377"], "saddle 2": ["O -1.878 2.147 2.748", "Si -0.300 1.933 2.319", "O 0.559 3.261 2.667", "O 0.347 0.646 3.100", "O -0.416 1.618 0.741", "Si 0.170 1.137 -0.720", "O -0.465 1.789 -2.103", "O 1.380 -0.009 -0.737", "O -1.130 -0.213 -0.772", "Si -2.040 -0.808 0.467", "O -3.107 0.229 1.119", "O -2.881 -2.010 -0.259", "O -1.048 -1.358 1.656", "O 1.412 2.442 -0.762", "P 2.785 2.692 -0.117", "O 3.497 1.283 -0.028", "O 3.641 3.567 -1.130", "O 2.772 3.418 1.181", "O -0.970 -1.525 -2.798", "O -0.275 -3.888 -1.886", "O 0.921 -2.522 0.199", "H -2.121 2.192 3.685", "H 1.416 3.377 2.170", "H -0.044 -0.204 2.803", "H -1.284 1.373 -2.407", "H -1.021 -4.461 -1.642", "H -2.796 0.938 1.725", "H -3.494 -2.539 0.272", "H -0.287 -1.884 1.301", "H -1.085 -0.897 -1.825", "H 2.835 0.570 -0.296", "H 3.742 3.184 -2.019", "H -0.738 -2.468 -2.526", "H 0.555 -3.118 -0.495", "H -1.823 -1.559 -3.263", "H 0.290 -4.429 -2.463", "H 1.179 -0.938 -0.463", "H 1.703 -2.967 0.558"], "the products' complex": ["O -1.034 -3.027 3.035", "Si -0.899 -2.136 1.678", "O -2.327 -1.979 0.890", "O 0.168 -2.954 0.770", "O -0.371 -0.629 2.050", "Si 0.311 0.755 1.575", "O 1.190 1.460 2.753", "O -0.806 1.781 0.998", "O -1.071 -1.582 -4.053", "Si -1.163 -1.447 -2.426", "O 0.245 -1.838 -1.693", "O -2.300 -2.472 -1.864", "O -1.655 0.078 -2.105", "O 2.242 2.153 -1.149", "P 2.490 0.676 -0.680", "O 1.414 0.369 0.424", "O 3.879 0.694 0.016", "O 2.415 -0.337 -1.762", "O -0.292 2.406 -1.716", "O 3.890 1.978 2.234", "O -3.011 0.531 0.211", "H -1.639 -2.739 3.734", "H -2.705 -1.070 0.769", "H 0.285 -2.625 -0.157", "H 0.753 1.885 3.507", "H -3.899 0.918 0.187", "H 1.062 -1.268 -1.774", "H -2.425 -2.469 -0.889", "H -1.061 0.868 -2.098", "H 1.305 2.329 -1.485", "H -1.702 1.401 0.770", "H 3.935 1.214 0.904", "H -0.638 3.193 -2.166", "H -0.588 2.464 -0.782", "H 4.462 1.563 2.899", "H 2.971 1.842 2.556", "H -2.716 0.414 -0.726", "H -0.717 -2.399 -4.435"], "saddle 3": ["O -1.913 2.093 2.749", "Si -0.334 1.911 2.311", "O 0.500 3.254 2.661", "O 0.343 0.635 3.084", "O -0.452 1.600 0.732", "Si 0.140 1.076 -0.713", "O -0.510 1.644 -2.126", "O 1.375 -0.043 -0.684", "O -1.134 -0.253 -0.756", "Si -2.042 -0.863 0.479", "O -3.119 0.159 1.133", "O -2.864 -2.071 -0.255", "O -1.039 -1.401 1.665", "O 1.385 2.414 -0.769", "P 2.743 2.694 -0.105", "O 3.455 1.291 0.053", "O 3.620 3.535 -1.129", "O 2.702 3.466 1.167", "O -1.020 -1.504 -2.819", "O -0.382 -3.884 -1.897", "O 0.904 -2.579 0.178", "H -2.152 2.150 3.686", "H 1.352 3.392 2.161", "H -0.036 -0.222 2.795", "H -0.033 2.399 -2.498", "H -1.151 -4.406 -1.612", "H -2.817 0.871 1.741", "H -3.484 -2.602 0.265", "H -0.282 -1.932 1.309", "H -1.119 -0.888 -1.828", "H 2.806 0.566 -0.217", "H 3.743 3.121 -2.001", "H -0.813 -2.454 -2.556", "H 0.514 -3.152 -0.524", "H -1.873 -1.513 -3.286", "H 0.127 -4.472 -2.480", "H 1.181 -0.979 -0.430", "H 1.680 -3.051 0.516"], "intermediate 2": ["O -1.915 2.078 2.736", "Si -0.334 1.886 2.315", "O 0.502 3.231 2.646", "O 0.337 0.618 3.103", "O -0.448 1.550 0.736", "Si 0.192 1.135 -0.715", "O -0.506 1.690 -2.101", "O 1.372 -0.026 -0.735", "O -1.162 -0.253 -0.781", "Si -2.076 -0.869 0.474", "O -3.132 0.177 1.111", "O -2.897 -2.063 -0.274", "O -1.056 -1.398 1.637", "O 1.405 2.443 -0.723", "P 2.790 2.683 -0.086", "O 3.520 1.281 -0.085", "O 3.613 3.619 -1.065", "O 2.775 3.339 1.247", "O -1.053 -1.554 -2.930", "O -0.367 -3.949 -1.803", "O 0.902 -2.527 0.162", "H -2.165 2.129 3.671", "H 1.380 3.334 2.186", "H -0.038 -0.242 2.819", "H -0.049 2.448 -2.495", "H -1.133 -4.446 -1.472", "H -2.825 0.882 1.726", "H -3.519 -2.606 0.232", "H -0.289 -1.915 1.275", "H -1.170 -0.776 -1.686", "H 2.860 0.563 -0.335", "H 3.719 3.282 -1.973", "H -0.848 -2.475 -2.633", "H 0.510 -3.128 -0.519", "H -1.903 -1.609 -3.395", "H 0.147 -4.590 -2.321", "H 1.176 -0.961 -0.468", "H 1.680 -2.983 0.517"], "saddle 4": ["O -1.668 -1.387 2.675", "Si -0.411 -1.619 1.647", "O -0.720 -2.860 0.611", "O 0.946 -1.996 2.444", "O -0.265 -0.219 0.852", "Si 0.112 0.514 -0.561", "O -0.774 0.008 -1.864", "O 0.693 2.030 -0.477", "O -1.766 1.590 -0.159", "Si -3.179 0.845 0.238", "O -4.360 1.859 -0.257", "O -3.399 0.585 1.829", "O -3.143 -0.597 -0.534", "O 3.128 -2.283 -1.110", "P 2.887 -0.895 -0.434", "O 2.931 -0.924 1.057", "O 4.028 -0.033 -1.084", "O 1.536 -0.350 -0.984", "O 1.480 -4.150 -0.471", "O -1.671 4.211 -0.240", "O 3.369 2.515 -0.970", "H -2.028 -2.131 3.181", "H -1.511 -2.815 0.050", "H 1.776 -1.652 2.007", "H -0.300 -0.604 -2.449", "H 1.650 2.168 -0.667", "H -5.252 1.769 0.111", "H -2.853 -0.123 2.241", "H -2.469 -0.643 -1.243", "H 2.487 -3.030 -0.824", "H -1.712 2.593 -0.201", "H 3.864 0.958 -1.045", "H 0.665 -3.739 -0.099", "H 1.823 -4.717 0.238", "H -2.372 4.580 -0.802", "H -0.842 4.496 -0.656", "H 3.528 3.015 -1.788", "H 3.793 3.031 -0.264"]}, "run_times": ["search by a learned potential (OrbMol-v2) plus a model of solvation (38 atoms): 1,134 s on 32 vCPUs (Intel Xeon).", "convergence of saddles, with the descents to their ends, by B3LYP-D4 in C-PCM water, in PySCF, 6 runs (38 atoms): 1,469 to 2,249 s each on 16 vCPUs (AMD EPYC, Intel Xeon).", "relaxation of the lowest candidates by B3LYP-D4 in C-PCM water, in PySCF, 4 runs (38 atoms): 1,268 to 1,661 s each on 16 vCPUs (AMD EPYC, Intel Xeon).", "vibrations by B3LYP-D4 in C-PCM water, in PySCF, 16 runs (38 atoms): 1,324 to 3,068 s each on 32 vCPUs (AMD EPYC, Intel Xeon).", "def2-TZVPD single points in PySCF, in four functionals in SMD water, and in ωB97M-V also in C-PCM and a vacuum, 9 runs (38 atoms): 1,167 to 1,413 s each on 16 vCPUs (AMD EPYC, Intel Xeon).", "search by a learned potential (OrbMol-v2) plus a model of solvation, 3 runs (17 to 21 atoms): 370 to 461 s each on 16 vCPUs (AMD EPYC, Intel Xeon).", "relaxation of the lowest candidates by B3LYP-D4 in C-PCM water, in PySCF, 2 runs (20 to 21 atoms): 318 to 346 s each on 8 vCPUs (AMD EPYC, Intel Xeon).", "vibrations by B3LYP-D4 in C-PCM water, in PySCF, 3 runs (17 to 21 atoms): 212 to 577 s each on 16 vCPUs (AMD EPYC).", "relaxation of the lowest candidates by B3LYP-D4 in C-PCM water, in PySCF, 3 runs (8 to 17 atoms): 57 to 276 s each on 4 vCPUs (AMD EPYC).", "search by a learned potential (OrbMol-v2) plus a model of solvation, 2 runs (8 to 9 atoms): 161 to 208 s each on 4 vCPUs (AMD EPYC).", "vibrations by B3LYP-D4 in C-PCM water, in PySCF, 2 runs (8 to 9 atoms): 62 to 79 s each on 4 vCPUs (AMD EPYC).", "def2-TZVPD single points in PySCF, in four functionals in SMD water, and in ωB97M-V also in C-PCM and a vacuum, 5 runs (8 to 21 atoms): 118 to 960 s each on 4 vCPUs (AMD EPYC, Intel Xeon)."]}